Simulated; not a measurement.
{"series": "Capture at the levels of B_Ga–Cu_Ga in zinc-blende GaAs", "what_changes": "the charge", "about": "These values are gathered from the members' own records, and the series may have further members that aren't given here. A pair of members is compared in the methods that have both. The methods disagree on it if two put it in opposite orders, each by more than any stated margin, and it's otherwise too close to tell if one is within that margin. Signs are counted likewise. A percentage is null where the mean size is within the margin. Agreement between methods doesn't show that they're right.", "quantities": [{"quantity": "the level above the valence band, in eV", "methods_and_checks": ["DFT, in supercells of 120 to 224 sites, with the screened hybrid HSE06, r²SCAN with 1/ε∞ of exact exchange (DD-r²SCAN), the middle-range hybrid HISS and plain r²SCAN. Each has its own band edges and its own curves, along the line between the two charges' minima. A small v is a vacancy. HSE06's levels passed their lab check, missing 55 measured ones, mostly in Si, Ge and GaN, by 0.13 eV on average (10% of the gap), while HISS's and r²SCAN's failed it. HSE06's differences within a host missed by 0.14 eV, nearly their own mean size, its only three in oxides were about 0.4 eV too shallow, and no gate oxide or silicon nitride was checked."], "members": [{"member": "(0/-1)", "note": "Its own record has further notes.", "HSE06": 0.14, "DD-r²SCAN": 0.2, "HISS": 0.14, "r²SCAN": 0.14}, {"member": "(-1/-2)", "HSE06": 0.59, "DD-r²SCAN": 0.64, "HISS": 0.67, "r²SCAN": 0.49}], "agreement": {"all methods": {"on_each_member's_sign": {"disagree": 0}, "on_each_pair's_order": {"disagree": 0}}, "DD-r²SCAN against HSE06": {"on_each_member's_sign": {"disagree": 0}, "on_each_pair's_order": {"disagree": 0}, "mean_difference": 0.055, "mean_absolute_difference_as_percent_of_the_mean_size": 15.1, "mean_absolute_difference_in_changes_between_members_as_percent_of_their_mean_size": 2.2}, "HISS against HSE06": {"on_each_member's_sign": {"disagree": 0}, "on_each_pair's_order": {"disagree": 0}, "mean_absolute_difference_as_percent_of_the_mean_size": 11.0, "mean_absolute_difference_in_changes_between_members_as_percent_of_their_mean_size": 17.8}, "r²SCAN against HSE06": {"on_each_member's_sign": {"disagree": 0}, "on_each_pair's_order": {"disagree": 0}, "mean_absolute_difference_as_percent_of_the_mean_size": 13.7, "mean_absolute_difference_in_changes_between_members_as_percent_of_their_mean_size": 22.2}}}, {"quantity": "the mean of the two charges' relaxation energies, in eV", "methods_and_checks": ["DFT, in supercells of 120 to 224 sites, with the screened hybrid HSE06, r²SCAN with 1/ε∞ of exact exchange (DD-r²SCAN), the middle-range hybrid HISS and plain r²SCAN. Each has its own band edges and its own curves, along the line between the two charges' minima. A small v is a vacancy. These missed their lab check: 20 in HSE06, mostly in GaN, were too large by 0.17 eV on average (53% of their mean), as an offset and not a factor, though changes within a host were good to 28%."], "members": [{"member": "(0/-1)", "note": "Its own record has further notes."}, {"member": "(-1/-2)"}]}, {"quantity": "the classical barrier to capturing a hole, in eV, where the level is in the gap and the curves give one under 2.5", "methods_and_checks": ["DFT, in supercells of 120 to 224 sites, with the screened hybrid HSE06, r²SCAN with 1/ε∞ of exact exchange (DD-r²SCAN), the middle-range hybrid HISS and plain r²SCAN. Each has its own band edges and its own curves, along the line between the two charges' minima. A small v is a vacancy. These missed their lab check: half of 16 in HSE06 were 0.12 to 2.3 eV where the measured activation energy is under 0.09, so a high one doesn't show that the real capture is slow."], "members": [{"member": "(0/-1)", "note": "Its own record has further notes. HSE06's and HISS's rest on an extended curve.", "HSE06": 0.06}, {"member": "(-1/-2)", "note": "HSE06's, DD-r²SCAN's, HISS's and r²SCAN's rest on an extended curve."}]}]}